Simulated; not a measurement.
{"property": "capture of carriers at a defect's level", "host": "silicon", "formula": "Si", "space_group": "Fd-3m", "defect": "Al on a site of Si next to Al on a site of Si", "symbol": "Al_Si–Al_Si", "level": "(0/-1)", "series": ["Capture at the levels of Al_Si–Al_Si in silicon", "Capture at the (0/-1) level of Al_Si in silicon, alone and with a neighbouring defect"], "method": "Every value is calculated by DFT, and not measured, in our plane-wave PAW DFT code. Each is under its method's name: the screened hybrid HSE06; DD-r²SCAN, which is r²SCAN with a share of 1/ε∞ = 0.089 of unscreened exact exchange; the middle-range hybrid HISS; or plain r²SCAN, whose gap is too narrow. The cell has 216 sites, on r²SCAN's lattice, with a shifted 2×2×2 k-mesh and smooth cutoffs centred on 300 eV (HSE06, DD-r²SCAN, HISS and r²SCAN). Each charge's start came from a search of many sites, shapes and spins in r²SCAN and HSE06, on an earlier build. HSE06 relaxed those starts. To find two states that a downhill path joins, one charge's structure is then given the other charge and relaxed. Each method relaxed both states at those spins, and followed each along the line through the minima, with closed shells kept unpolarised. Lower electronic states were searched for at both minima's structures, and not at the other points. The points take a looser SCF tolerance than the default, which moved a test's energy by under 0.2 meV. Where the carrier leaves its orbital on the defect, the difference of the two curves is extended as a straight line. Levels have Kumagai and Oba's correction (Phys. Rev. B 89, 195205), and count from that method's own band edges. Cross-sections follow Alkauskas, Yan and Van de Walle (Phys. Rev. B 90, 075202), on each method's anharmonic curves. All take HSE06's electron–phonon coupling with the bands within 26 meV of the edge, uncorrected for the cell's charge, and a point charge's Sommerfeld factor at HSE06's harmonic mean mass. That analysis is by our own code. There is no spin–orbit coupling, dispersion term, vibrational entropy or narrowing of the gap by vibrations.", "lab_check": {"result": "This kind missed most of the marks that were set before it was compared with measurements. Only its levels passed. The figures are HSE06's, mostly for Si, Ge and GaN, and no gate oxide or silicon nitride was checked.", "levels": "Passed in HSE06 and DD-r²SCAN, and missed in the other two. 55 of 57 were found, and missed by 0.13 eV on average (10% of the gap), and by up to 0.67. DD-r²SCAN's missed by 0.13, HISS's by 0.18 and r²SCAN's by 0.28. Differences within a host missed by 0.14 eV, which is 90% of their mean size, though those over 0.2 eV had the right sign in 93% of pairs. The only three in oxides (Ga₂O₃ and ZnO) were all about 0.4 eV too shallow (34 to 71% of their depth). HSE06's gaps of GaN and AlN are 8% too narrow, and the other hybrids' 5 to 16% too wide. Oxides' gaps may be further off.", "relaxation_energies": "Missed. 20 were too large by 0.17 eV on average (53% of the measured mean), as an offset and not a factor, and the other hybrids' were larger still. In GaN about 0.07 eV of that comes from how the measured ones are defined. Changes within a host were good to 28%, and those over 0.1 eV had the right sign in 96% of pairs. Ten phonon energies were 37% too low, largely as they leave out the ions beyond the cell.", "light": "Missed. All 16 energies were too low, by 0.45 eV on average (17%; DD-r²SCAN's missed by 12% and HISS's by 11%) and by up to 1.3 in ZnO, though changes over 0.2 eV within a host all had the right sign. Ten widths in GaN were within 11% on average, but their order was unreliable.", "cross_sections": "Missed badly. 30 of 44 got a value. The 16 that release under three times their relaxation energy were off by a median factor of 10, and by up to 10⁵. The other 14 were off by a median factor of about 6,000, and by up to 10¹⁰ or more, nearly all too low, as were all 7 at attractive centres.", "barriers": "Missed. The cross-sections' own had a value for only 11, which missed by 0.02 eV on average, or as much as their size. Of the 16 classical barriers on the curves, 8 were under 0.1 eV, and the rest were 0.12 to 2.3 eV. So a high barrier or a small cross-section here doesn't show that the real capture is slow."}, "known_error": "A random sample, of 69 levels of 25 defects, was repeated in HSE06 in a cell about twice as large, at one k-point. In gaps over 2 eV the levels moved by 0.3% of the gap on average, the relaxation energies by 1.5% of their mean and the barriers by 5% of theirs. In narrower gaps those were 1.3%, 7% and 27%, the last mostly in a few cases. Cross-sections typically moved under twofold, but at worst by over 10⁵ (in Ge). By the later, fuller set of those repeats, about one in nine distances between the minima, and one in seven Huang–Rhys factors, moved by 10% or more. Searching 26 crossings in all coordinates changed their barriers by about 20% of their mean, and lowered 5 by over 0.1 eV. In a small cell, VASP's HSE06 repeated 172 sums of the two relaxation energies to 0.3% of their mean in the wider gaps, and to 0.5% in the narrower. In one more it ended in another electronic state, and was 55% higher. A barrier that rests on an extended curve is rough. Searching 61 defects again, with three times the random moves, found a lower state at 7 of their 183 stable charges (4%).", "definitions": "Q is the mass-weighted distance along the straight line from the higher charge's minimum (x = 0) to the lower's (x = 1). A charge's relaxation energy is its energy at the other's structure above its own minimum. Its phonon energy is from the cell's curvature along Q about that minimum, and its Huang–Rhys factor counts the phonons in its relaxation. A barrier on the curves is the least classical energy at which the two states meet, with the carrier at its band's edge. Tunnelling or a crossing off the line can make a real activation energy far lower, and a repulsive centre's field adds to it. Marcus's is (released − λ)²/4λ, for the mean relaxation energy λ, where the two are within twofold. A capture is inverted if it releases more than the final charge's relaxation energy. Light's energies are vertical ones, between the level and that band's edge. They're given where they lie in the gap and both charges keep the carrier on the defect, and don't show that it glows. A width is at half height, for a Gaussian. It takes one vibration along the line for all those in the cell, and so is narrower than they would give wherever soft and stiff ones both take part. A cross-section is for direct capture by many phonons alone, into one final structure, and is the coefficient over √(3kT/m), with the density-of-states mass. It leaves out capture through excited or hydrogen-like states, other vibrations, Auger capture and light, so a real one can be far larger. The carrier is taken to be in its band, though many oxides trap holes by themselves. A host's atom between the sites, with an empty site beside it, has sometimes just swung aside by about 1 Å, with its bonds whole. A small v is a vacancy.", "notes_with_values_in_HSE06_unless_they_name_another_method": ["Some of these results are doubtful; see the notes after them."], "band_gap_eV": {"HSE06": 1.14, "DD-r²SCAN": 1.15, "HISS": 1.42, "r²SCAN": 0.77}, "level_above_valence_band_eV": {"HSE06": 0.47, "DD-r²SCAN": 0.4, "HISS": 0.62, "r²SCAN": 0.25}, "distance_between_the_minima_u½Å": {"HSE06": 1.63, "DD-r²SCAN": 1.41, "HISS": 1.85, "r²SCAN": 1.2}, "longest_move_of_an_atom_Å": {"HSE06": 0.18, "DD-r²SCAN": 0.15, "HISS": 0.23, "r²SCAN": 0.12}, "states": [{"charge": 0, "net_spin_μB": 0, "structure_in_HSE06": "One Al lies 0.33 Å from a 4-fold site of Si, with 3 Si at 2.39 Å and 1 Al at 3.02 Å. One Al lies 0.33 Å from a 4-fold site of Si, with 3 Si at 2.39 Å and 1 Al at 3.02 Å. Those two atoms are 3.02 Å apart.", "relaxation_energy_eV": {"HSE06": 0.21, "DD-r²SCAN": 0.16, "HISS": 0.29, "r²SCAN": 0.11}, "phonon_energy_meV": {"HSE06": 24, "DD-r²SCAN": 25, "HISS": 25, "r²SCAN": 25}, "Huang_Rhys_factor": {"HSE06": 8.6, "DD-r²SCAN": 6.5, "HISS": 11.0, "r²SCAN": 4.5}}, {"charge": -1, "net_spin_μB": 1, "structure_in_HSE06": "One Al lies on a 4-fold site of Si, with 3 Si at 2.40 Å and 1 Al at 2.65 Å. One Al lies on a 4-fold site of Si, with 3 Si at 2.40 Å and 1 Al at 2.65 Å. Those two atoms are 2.65 Å apart.", "relaxation_energy_eV": {"HSE06": 0.31, "DD-r²SCAN": 0.24, "HISS": 0.42, "r²SCAN": 0.17}, "phonon_energy_meV": {"HSE06": 36, "DD-r²SCAN": 35, "HISS": 38, "r²SCAN": 33}, "Huang_Rhys_factor": {"HSE06": 8.8, "DD-r²SCAN": 7.0, "HISS": 11.0, "r²SCAN": 5.0}}], "electron_capture": {"reaction": "Al_Si–Al_Si(0) + e⁻ → Al_Si–Al_Si(-1)", "centre": "neutral", "energy_released_eV": {"HSE06": 0.66, "DD-r²SCAN": 0.75, "HISS": 0.8, "r²SCAN": 0.53}, "barrier_rests_on_an_extended_curve_in": "HSE06, DD-r²SCAN and HISS", "barrier_on_the_curves_eV": {"HSE06": 0.07, "DD-r²SCAN": 0.19, "HISS": 0.07, "r²SCAN": 0.12}, "Marcus's_barrier_eV": {"HSE06": 0.16, "DD-r²SCAN": 0.37, "HISS": 0.14, "r²SCAN": 0.27}, "emitted_light_eV": {"HSE06": 0.35, "DD-r²SCAN": 0.5, "HISS": 0.38, "r²SCAN": 0.36}, "its_width_at_0_K_eV": {"HSE06": 0.23, "DD-r²SCAN": 0.22, "HISS": 0.26, "r²SCAN": 0.18}, "absorbed_light_that_frees_the_carrier_eV": {"HSE06": 0.87, "DD-r²SCAN": 0.91, "HISS": 1.09, "r²SCAN": 0.64}, "direct_multiphonon_cross_section_at_300_K_cm²": {"HSE06": 2.8e-17, "DD-r²SCAN": 1.2e-18, "HISS": 3.4e-17, "r²SCAN": 7.4e-18}, "its_range_among_the_hybrids_in_decades": 1.5, "in_HSE06": {"coupling_eV_per_u½Å": 0.0033, "coupling_taken_at": "Al_Si–Al_Si(-1)", "Sommerfeld_factor_at_300_K": 1.0, "coefficient_at_300_K_cm³_per_s": 5.9e-10, "cross_section_cm²": {"150 K": 1.1e-17, "450 K": 4.3e-17}, "its_activation_energy_near_300_K_eV": 0.03}}, "hole_capture": {"reaction": "Al_Si–Al_Si(-1) + h⁺ → Al_Si–Al_Si(0)", "centre": "attractive", "energy_released_eV": {"HSE06": 0.47, "DD-r²SCAN": 0.4, "HISS": 0.62, "r²SCAN": 0.25}, "barrier_rests_on_an_extended_curve_in": "HSE06, DD-r²SCAN, HISS and r²SCAN", "barrier_on_the_curves_eV": {"HSE06": "0.2 to 0.3, by where the extension begins", "DD-r²SCAN": 0.17, "HISS": "0.2 to 0.3, by where the extension begins", "r²SCAN": "0.1 to over 2.5, by where the extension begins"}, "Marcus's_barrier_eV": {"HSE06": 0.04, "DD-r²SCAN": 0.05, "HISS": 0.05, "r²SCAN": 0.02}, "emitted_light_eV": {"HSE06": 0.27, "DD-r²SCAN": 0.24, "HISS": 0.33, "r²SCAN": 0.14}, "its_width_at_0_K_eV": {"HSE06": 0.16, "DD-r²SCAN": 0.14, "HISS": 0.19}, "absorbed_light_that_frees_the_carrier_eV": {"HSE06": 0.79, "DD-r²SCAN": 0.65, "HISS": 1.04, "r²SCAN": 0.41}, "doubts_on_the_cross_section": "An attractive centre often captures much faster through its hydrogen-like states.", "direct_multiphonon_cross_section_at_300_K_cm²": {"DD-r²SCAN": 1.2e-14}, "in_HSE06": {"coupling_eV_per_u½Å": 0.041, "coupling_taken_at": "Al_Si–Al_Si(0)", "Sommerfeld_factor_at_300_K": 6.9}}, "agreement_between_methods": {"the_level_lies": {"in the gap's lower half": "HSE06, DD-r²SCAN, HISS and r²SCAN"}, "the_electron's_capture_is": {"inverted": "HSE06, DD-r²SCAN, HISS and r²SCAN"}, "the_hole's_capture_is": {"inverted": "HSE06, DD-r²SCAN, HISS and r²SCAN"}, "range_of_λ_among_the_hybrids_as_percent_of_its_mean": 57}, "atoms_in_HSE06": {"orbital_that_takes_the_carrier": "By Löwdin's projections at x = 0.5 and one k-point, which can make like atoms differ, it has 24% on Al2 (mostly p) and 24% on Al1 (mostly p), and 7% on the half of the atoms that is furthest from the defect.", "bonds_and_near_distances_that_change_most_Å_from_0_to_-1": ["Al1–Al2 3.015 → 2.648", "Si4–Si7 2.377 → 2.353", "Si8–Si6 2.377 → 2.353", "Si10–Si3 2.377 → 2.353", "Si11–Si5 2.377 → 2.353", "Si2–Si9 2.377 → 2.353"], "columns": "atom | place at x = 0, in Å from the defect's middle | move to x = 1, in Å | moments at x = 0 and 1, in μB", "nearest_atoms": ["Al1 | -0.87 0.87 0.87 | 0.11 -0.11 -0.11 | 0.00 0.25", "Al2 | 0.87 -0.87 -0.87 | -0.11 0.11 0.11 | 0.00 0.25", "Si1 | 2.08 0.81 -2.08 | 0.00 -0.05 0.00 | 0.00 0.03", "Si2 | 2.08 -2.08 0.81 | 0.00 0.00 -0.05 | 0.00 0.03", "Si3 | -0.81 -2.08 -2.08 | 0.05 0.00 0.00 | 0.00 0.03", "Si4 | 0.81 2.08 2.08 | -0.05 0.00 0.00 | 0.00 0.03", "Si5 | -2.08 -0.81 2.08 | 0.00 0.05 0.00 | 0.00 0.03", "Si6 | -2.08 2.08 -0.81 | 0.00 0.00 0.05 | 0.00 0.03", "Si7 | -0.65 3.40 3.40 | 0.00 0.01 0.01 | 0.00 0.02", "Si8 | -3.40 3.40 0.65 | -0.01 0.01 0.00 | 0.00 0.02", "Si9 | 3.40 -3.40 -0.65 | 0.01 -0.01 0.00 | 0.00 0.02", "Si10 | 0.65 -3.40 -3.40 | 0.00 -0.01 -0.01 | 0.00 0.02", "Si11 | -3.40 0.65 3.40 | -0.01 0.00 0.01 | 0.00 0.02"]}, "curves_in_HSE06": {"columns": "x | Q in u½Å | the cell's energy in eV above its own minimum, of Al_Si–Al_Si(0) | of Al_Si–Al_Si(-1). Brackets mark a point that the curve leaves out, as one charge's electrons are changing their state there or before it, and a dash one that wasn't obtained.", "points": ["-3.69 | -6.01 | 2.605 | –", "-2.74 | -4.47 | 1.412 | –", "-1.81 | -2.96 | 0.605 | (1.491)", "-0.85 | -1.39 | 0.133 | (0.868)", "0.00 | 0.00 | 0.000 | 0.313", "0.25 | 0.41 | 0.012 | 0.187", "0.50 | 0.82 | 0.049 | 0.089", "0.75 | 1.22 | 0.113 | 0.024", "1.00 | 1.63 | 0.208 | 0.000", "1.62 | 2.64 | 0.624 | 0.187", "2.07 | 3.38 | (1.125) | 0.656", "2.48 | 4.05 | (1.885) | 1.459", "2.86 | 4.66 | – | 2.584"]}, "repeats": {"HSE06_in_64_sites_at_one_k_point": {"level_above_valence_band_eV": 0.57, "distance_u½Å": 1.48, "relaxation_energies_eV": [0.2, 0.29], "barriers_eV": {"electron": 0.05, "hole": "0.4 to 0.7, by where the extension begins"}, "sum_of_that_cell's_own_two_relaxation_energies_at_those_structures_eV": {"HSE06 in our DFT code": 0.489, "HSE06 in VASP 6.6.1, at 600 eV": 0.491}}}, "host_crystal": {"primitive_cell_Å": ["0.0000 2.7221 -2.7221", "-2.7221 -2.7221 0.0000", "0.0000 2.7221 2.7221"], "supercell_matrix": [[-3, -6, -3], [-3, 0, 3], [-3, 0, -3]], "nearest_image_Å": 16.3, "means_over_directions_in_HSE06": {"optical_permittivity": 11.22, "static_permittivity": 11.2}, "masses_of_one_band_and_valley_in_HSE06": {"electron": {"density_of_states": 0.32, "harmonic_mean": 0.26}, "hole": {"density_of_states": 0.57, "harmonic_mean": 0.22}}}, "notes_on_the_results": {"notes_with_values_in_HSE06_unless_they_name_another_method": ["In r²SCAN the range of the hole's barrier includes an extension from a point at which two orbitals seem to mix, which tends to be too high."]}, "run_times": ["HSE06 relaxation and search for lower electronic states in our DFT code, 3 runs (216 atoms): 26 to 43 s each on one H100.", "HSE06 in our DFT code: both charges' relaxations, the points of both curves, and the searches for lower electronic states, 2 runs (64 to 216 atoms): 81 to 266 s each on one H100.", "HSE06 relaxation of the perfect supercell, and band edges in the primitive cell, in our DFT code, 2 runs (64 to 216 atoms): 11 to 23 s each on one H200.", "HSE06 electron–phonon couplings with the band edges in our DFT code (216 atoms): 214 s on one H100.", "DD-r²SCAN in our DFT code: both charges' relaxations, the points of both curves, and the searches for lower electronic states (216 atoms): 399 s on one H100.", "DD-r²SCAN relaxation of the perfect supercell, and band edges in the primitive cell, in our DFT code (216 atoms): 19 s on one H200.", "HISS in our DFT code: both charges' relaxations, the points of both curves, and the searches for lower electronic states (216 atoms): 251 s on one H100.", "HISS relaxation of the perfect supercell, and band edges in the primitive cell, in our DFT code (216 atoms): 29 s on one H100.", "r²SCAN in our DFT code: both charges' relaxations, the points of both curves, and the searches for lower electronic states (216 atoms): 2,122 s on 32 vCPUs (AMD EPYC 9755).", "r²SCAN relaxation of the perfect supercell, and band edges in the primitive cell, in our DFT code (216 atoms): 36 s on 32 vCPUs (AMD EPYC)."]}